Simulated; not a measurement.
{"formula": "ZrNbZn17", "space_group": "R3m", "property": "orbital make-up of the electronic states", "method": {"name": "r²SCAN, with Löwdin's projections of the states", "program": "our DFT code", "known_error": "In our tests on 61 crystals, our DFT code and VASP agreed within 0.05 eV on a centre and 1 point on a share nine times in ten, but another choice of orbitals often changes a share by 10 to 60% of itself, and typically moves a centre by 0.1 eV, or by 0.3 for an early metal's d and 0.7 for a metal's p."}, "notes": ["Our DFT code projects the states on free atoms' orbitals, made orthogonal by Löwdin's method, and our own script averages over energy, so counts and shares are approximate.", "A shell's centre is the mean energy of the middle 80% of its filled states, over all its element's atoms, and its marks are the means around their 10% and 90% points. Its count includes its share of the bonds, so a formally empty shell has one too.", "In our tests against measurement (in arXiv:1505.05245 and arXiv:2007.11150), r²SCAN put the d states of Zn and Cd 1.6 to 3.2 eV too high.", "Energies are from the Fermi level, and states are counted down to −17 eV. A shell may have gaps between its marks, so its centre is a mean and needn't be a level. Weight in a distant band can pull a mark far out, and the centre too.", "Densities of states are of both spins, and are converged to about 5%, except beside narrow peaks and in dips. Those at the Fermi level are averaged over about 0.1 eV, so beside a steep edge they take in its tail."], "caution": "Some of these results are doubtful; see the notes after them.", "structure": {"cell": {"a": 8.66, "c": 12.711}, "sites": [["Zr", "3a", 0, 0, -0.0012], ["Nb", "3a", 0, 0, 0.3336], ["Zn", "3a", 0, 0, 0.5598], ["Zn", "3a", 0, 0, 0.7618], ["Zn", "9b", 0.1655, 0.8345, 0.1469], ["Zn", "9b", 0.1714, 0.8286, 0.5003], ["Zn", "9b", 0.1785, 0.8215, 0.8462], ["Zn", "18c", 0.0297, 0.3598, 0.3312]], "relaxed_in": "r²SCAN", "starting_structure": "a calculated one from the Alexandria database"}, "values": {"filled_shells": {"Zr 4d": {"electrons_per_atom": 3.9, "centre_eV": -2.01, "lower_mark_eV": -6.1, "upper_mark_eV": -0.4}, "Nb 4d": {"electrons_per_atom": 5.1, "centre_eV": -1.93, "lower_mark_eV": -5.6, "upper_mark_eV": -0.4}, "Zn 3d": {"electrons_per_atom": 10.0, "centre_eV": -8.1, "lower_mark_eV": -8.9, "upper_mark_eV": -7.4}}, "states_at_the_fermi_level_per_eV_per_atom": 0.28, "mean_states_per_eV_per_atom_in_ranges_from_the_fermi_level": {"−1.5 to 0 eV": 0.3, "−0.3 to 0 eV": 0.26, "0 to 0.3 eV": 0.3, "0 to 1.5 eV": 0.34}, "shares_at_the_fermi_level_percent": {"Nb 4d": 34, "Zr 4d": 23, "Zn 3d": 2, "the rest": 41}, "states_at_the_fermi_level_per_eV_per_atom_of_its_element": {"Zr 4d": 1.22, "Nb 4d": 1.82, "Zn 3d": 0.007}}, "ground_state": {"method": "r²SCAN", "program": "our DFT code", "energy_above_hull_meV_per_atom": 52, "magnetic_order": "antiferromagnetic", "kind_of_order_is_decided_in_this_method": false}, "notes_on_the_results": {"notes": ["Within 1.5 eV of the Fermi level the density of states, per eV and atom and averaged over about 0.1 eV, is highest (0.48) at the upper end of that range. Within 1.5 eV of the Fermi level it is lowest (0.22) at −0.40 eV.", "The rest of the states lies in shells that aren't named, such as most elements' outer s, or in no orbital, as between the atoms. At the Fermi level it is so large that the named shells are a poor description. Most metals' empty p shells aren't projected on, so their neighbours' counts and shares take in part of that weight.", "The remaining notes are on the crystal's structure and ground state.", "The magnetic order is undecided, since the lowest states are too close to rank with confidence. Only some starts reach its moments, and DFT often gives such a metal moments that the real one lacks, so this one's may not be real."]}, "run_times": {"this_property": ["Our DFT code, r²SCAN single point with density of states, 3 runs (38 atoms, 9×9×9 k-mesh for the density of states, spin-polarised): from 11 min (5×5×5 k-mesh) to 18 min (8×8×8 k-mesh) on 16 vCPUs (Intel Xeon), summing to 44 min."]}}